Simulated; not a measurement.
{"formula": "TiS2", "space_group": "P-3m1", "property": "Seebeck coefficient against doping and temperature", "of": {"carriers": "electrons"}, "method": {"name": "Boltzmann equation at a constant relaxation time, on HSE06's bands with spin–orbit coupling, as our own script fitted them to its levels and r²SCAN's", "program": "The DFT code and BoltzTraP2 26.3.1", "known_error": "In our tests on five undoped semimetals at 300 K, it had the wrong sign in two, and missed the measured coefficients by 8 to 79 μV/K, while it gave another, Fe₂VAl, a false gap of about 1 eV. In later tests with the DFT code on ScAs and WSi₂, whose bands overlap by over 1 eV, it had the right signs, and missed their small coefficients by up to 7 μV/K. In our tests on 16 doped crystals with gaps under 1 eV in r²SCAN, it missed 66 measured coefficients by 20 μV/K in the median, and nine in ten by under 70."}, "notes": ["BoltzTraP2 interpolated the bands from 337 k-points that symmetry leaves distinct, and misses further points near the edges by about 2 meV.", "The undoped values hang on the gap, and the coefficient above all on the assumption that electrons and holes have the same relaxation time. At 300 K they hold only for a perfect crystal, since a real one's defects can outnumber so few carriers. At 300 K the coefficient can be tens of μV/K off, since the sums count no state over 18 kT from the Fermi level.", "Each mass is that of one parabolic band with as many electrons and the same conductivity or Seebeck coefficient. Those are of the electrons alone, and count the undoped crystal's own among them.", "The values without an axis are for grains of all orientations side by side.", "While one sign of carrier conducts, the coefficient depends on how the relaxation time changes with energy, and not on its length. The second set of values has scattering in proportion to the density of states, which in doped crystals missed measurements by more, nearly always falling short, and sometimes had the wrong sign.", "Doping only moves the Fermi level in the static crystal's bands, which is crude at 10²¹ per cm³. Phonon drag and polarons are left out, and whether the crystal can be so doped or so heated isn't calculated."], "caution": "Some of these results are doubtful; see the notes after them.", "structure": {"cell": {"a": 3.411, "c": 5.74}, "sites": [["Ti", "1a", 0, 0, 0], ["S", "2d", "1/3", "2/3", 0.2448]], "relaxed_in": "r²SCAN+rVV10", "starting_structure": "a calculated one from the Materials Project"}, "values": {"net_doping_per_cm3": [1e+18, 1e+19, 1e+20, 1e+21], "seebeck_coefficient_microvolt_per_K": {"300 K": [-576, -379, -193, -68], "600 K": [-438, -478, -288, -127], "900 K": [73, -263, -344, -171]}, "seebeck_coefficient_with_scattering_by_density_of_states_microvolt_per_K": {"300 K": [-518, -321, -141, -26], "600 K": [40, -397, -221, -68], "900 K": [276, 81, -258, -108]}, "seebeck_coefficient_by_axis_microvolt_per_K": {"a": {"300 K": [-578, -381, -195, -71], "600 K": [-429, -483, -293, -132], "900 K": [62, -270, -350, -176]}, "c": {"300 K": [-563, -366, -178, -43], "600 K": [-506, -448, -255, -84], "900 K": [158, -198, -296, -118]}}, "conductivity_over_relaxation_time_1e18_per_ohm_m_s": {"300 K": [0.045, 0.45, 4.4, 38], "600 K": [0.054, 0.41, 4.0, 37], "900 K": [0.52, 0.6, 3.8, 35]}, "conductivity_over_relaxation_time_by_axis_1e18_per_ohm_m_s": {"a": {"300 K": [0.057, 0.57, 5.6, 51], "600 K": [0.072, 0.54, 5.3, 50], "900 K": [0.7, 0.8, 5.1, 48]}, "c": {"300 K": [0.02, 0.2, 1.9, 12], "600 K": [0.019, 0.15, 1.5, 10], "900 K": [0.17, 0.19, 1.2, 8.7]}}, "undoped_seebeck_coefficient_microvolt_per_K": {"300 K": 372, "600 K": 179, "900 K": 116}, "undoped_seebeck_coefficient_with_scattering_by_density_of_states_microvolt_per_K": {"300 K": 882, "600 K": 434, "900 K": 287}, "undoped_seebeck_coefficient_by_axis_microvolt_per_K": {"a": {"300 K": 437, "600 K": 194, "900 K": 106}, "c": {"300 K": -551, "600 K": 16, "900 K": 204}}, "undoped_conductivity_over_relaxation_time_1e18_per_ohm_m_s": {"300 K": 5.5e-05, "600 K": 0.043, "900 K": 0.53}, "undoped_conductivity_over_relaxation_time_by_axis_1e18_per_ohm_m_s": {"a": {"300 K": 7.7e-05, "600 K": 0.059, "900 K": 0.71}, "c": {"300 K": 1.1e-05, "600 K": 0.011, "900 K": 0.17}}, "undoped_carriers_of_each_sign_per_cm3": {"300 K": 380000000000000.0, "600 K": 3.4e+17, "900 K": 4.9e+18}, "fermi_level_above_the_conduction_band_bottom_eV": {"300 K": [-0.11, -0.05, 0.02, 0.17], "600 K": [-0.27, -0.16, -0.03, 0.15], "900 K": [-0.34, -0.28, -0.11, 0.11]}, "conductivity_mass_in_electron_masses": {"300 K": [0.63, 0.63, 0.64, 0.73], "600 K": [0.69, 0.69, 0.7, 0.77], "900 K": [0.75, 0.75, 0.75, 0.81]}, "seebeck_mass_in_electron_masses": {"300 K": [1.9, 1.9, 1.9, 2.3], "600 K": [2.1, 2.1, 2.2, 2.4], "900 K": [2.3, 2.3, 2.3, 2.5]}, "highest_power_factor_over_relaxation_time_1e10_W_per_m_K2_s": {"300 K": 18, "600 K": 60, "900 K": 100}, "doping_at_that_power_factor_per_cm3": {"300 K": 3e+20, "600 K": 1e+21, "900 K": 1e+21}, "seebeck_coefficient_at_that_power_factor_microvolt_per_K": {"300 K": -119, "600 K": -127, "900 K": -171}, "gap_of_these_bands_eV": 0.57}, "ground_state": {"method": "r²SCAN+rVV10", "program": "dft", "energy_above_hull_meV_per_atom": 0, "magnetic_order": "none"}, "notes_on_the_results": {"notes": ["The bands are r²SCAN's, corrected by a fit to HSE06's own levels at 72 k-points. Near the edges the fit misses a point that is left out of it by about 2 meV, on average.", "The bands have a gap of 0.57 eV, against a gap of 0.11 eV in r²SCAN with spin–orbit coupling.", "Within 0.3 eV of their bottom, the conduction bands have minima at L (3 valleys). Valleys with a barrier of under 15 meV between them count as one.", "The undoped crystal's own electrons and holes change the coefficient by 10 μV/K or more up to 10¹⁸ per cm³ at 600 K and up to 10¹⁹ at 900 K, and the second set's often at heavier doping and lower temperature too. Those values, of which some even have their sign reversed, hang on the gap, and on giving electrons and holes the same relaxation time.", "The highest power factor is sought among the dopings of 10¹⁷ to 10²¹ per cm³ that give the coefficient the carriers' own sign, and leave the Fermi level within 0.5 eV of the gap. At 600 and 900 K it is still rising at one of those limits.", "The remaining notes are on the crystal's structure and ground state.", "The crystal's relaxation began in space group P-3m1 with 9 atoms in the primitive cell, and ended within 0.03 Å of a smaller cell in that group.", "In r²SCAN+rVV10, a gap as narrow as this crystal's is often half the real one, or less."]}, "run_times": {"this_property": ["r²SCAN single point, 2 runs (3 atoms): 4 s (196 k-points) and 5 s (847 k-points) on 4 vCPUs (AMD EPYC).", "r²SCAN single point with band energies, 3 runs (3 atoms, 450 k-points): from 4 s (bands at 6 k-points) to 6 s (bands at 232 k-points) on 4 vCPUs (AMD EPYC), summing to 15 s.", "r²SCAN+SOC single point with band energies, 4 runs (3 atoms, 375 k-points): from 7 s (bands at 24 k-points) to 12 s (bands at 99 k-points) on 4 vCPUs (AMD EPYC), summing to 36 s.", "r²SCAN+SOC single point with band energies (3 atoms, 375 k-points, bands at 200 k-points): 10 s on 16 vCPUs (AMD EPYC).", "Gaussian-process model of a hybrid's correction to the bands, 3 runs: 1 to 2 s each on 4 vCPUs (AMD EPYC), summing to 4 s.", "HSE06+SOC single point with band energies, 2 runs (3 atoms, 144 k-points, light settings): 25 s (bands at 20 k-points) and 29 s (bands at 28 k-points) on 16 vCPUs (AMD EPYC).", "BoltzTraP2, band interpolation and Boltzmann transport (3 atoms, 6 bands, 337 irreducible k-points): 13 s on 4 vCPUs (AMD EPYC).", "BoltzTraP2, band interpolation and search for valleys (3 atoms, 6 bands, 337 irreducible k-points): 9 s on 4 vCPUs (AMD EPYC).", "Together these used 23 vCPU-minutes."]}}